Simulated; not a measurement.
{"formula": "La4Os6O19", "space_group": "I23", "property": "a calculation that gave no result", "of": {"calculation": "magnetocrystalline anisotropy", "settings": {"functional": "r2SCAN", "self-consistent": false}}, "method": {"name": "magnetocrystalline anisotropy, for the crystal as relaxed in r²SCAN", "program": "dft"}, "notes": ["The remaining notes are on the crystal's structure and ground state.", "Without a U, r²SCAN can turn an insulating oxide or halide with moments into a metal.", "The magnetic orders were compared without spin–orbit coupling, which is strong on Os, and can change which is lowest.", "r²SCAN can give a metal moments that are too large, or that the real one lacks, and can choose the wrong order."], "caution": "The crystal's structure or ground state is in some doubt; see the notes after the results.", "structure": {"cell": {"a": 9.048}, "sites": [["La", "8c", 0.1594, 0.1594, 0.1594], ["Os", "12e", 0.3649, 0.5, 0], ["O", "2a", 0, 0, 0], ["O", "12d", 0.3237, 0, 0], ["O", "24f", 0.0226, 0.3441, 0.7169]], "relaxed_in": "r²SCAN", "starting_structure": "a measured one from the Crystallography Open Database"}, "ground_state": {"method": "r²SCAN", "program": "dft", "energy_above_hull_meV_per_atom": 0, "magnetic_order": "ferrimagnetic"}, "notes_on_the_results": {"notes": ["The anisotropy is not settled, since the spins' response to spin–orbit coupling could not be solved.", "The remaining notes are on the crystal's structure and ground state.", "In its magnetic order, a distortion shifts atoms by up to 0.01 Å, which is averaged out in the structure that is given.", "Spin–orbit coupling takes the ground state's density of states at the Fermi level from 0.03 to 0.09 per eV per atom."]}, "run_times": {"this_calculation": ["r²SCAN single point with force-theorem magnetic anisotropy, stopped by an error (29 atoms, 108 k-points, spin-polarised): 3.6 min on 16 vCPUs (AMD EPYC)."]}}